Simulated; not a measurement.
{"formula": "Na2CeAcS4", "space_group": "P2/m", "property": "effective masses", "method": {"name": "r²SCAN+rVV10 without spin–orbit coupling or phonons, as the bare bands' conductivity masses, averaged over each edge's carriers at 300 K", "program": "The DFT code and BoltzTraP2 26.3.1"}, "notes": ["A carrier's mass is the harmonic mean over directions.", "The distance to the next band is the least at one k-point, among the states within 0.1 eV of the edge.", "A density-of-states mass is that of one band with both spins which would hold as many carriers.", "Spin–orbit coupling on its heavy atoms can change the masses markedly.", "The moments are held in their order, which a real crystal may have lost at 300 K. Another order, even of nearly the same energy, can halve or double a heavy mass.", "Values are capped at 50 mₑ. A heavier mass is only rough, and the interpolation's noise can make it far too light.", "Coordinates of k are in the reciprocal axes of the conventional cell.", "The remaining notes are on the crystal's structure and ground state.", "r²SCAN leaves the 4f electron of trivalent Ce at the Fermi level, which can make an insulator a metal. A partly filled 4f shell has several states in r²SCAN, and a calculation can end in one that is up to 0.1 eV per atom above the lowest.", "r²SCAN+rVV10 can choose the wrong magnetic order, or give one to a crystal that really has none."], "caution": "Some of these results are doubtful; see the notes after them.", "values": {"electron_mass_mₑ": 9.9, "electron_masses_by_direction_mₑ": {"along b": 6.7, "at 6° from [10−1]": 10, "at 9° from [101]": 18}, "electron_density_of_states_mass_mₑ": 7.2, "effective_density_of_conduction_states_at_300_K_per_cm3": 4.8e+20, "conduction_bottom_at": "zone-boundary point k = (0.5, 0.5, 0)", "distance_to_the_next_conduction_band_of_its_spin_eV": 0.02, "distance_to_the_conduction_bottom_of_the_other_spin_eV": 0.13, "hole_mass_mₑ": "over 50", "hole_masses_by_direction_mₑ": {"along b": 23, "at 3° from a": "over 50", "at 3° from the normal to the ab plane": "over 50"}, "hole_density_of_states_mass_mₑ": 16, "effective_density_of_valence_states_at_300_K_per_cm3": 1.6e+21, "valence_top_at": "zone-boundary point k = (0, 0.5, 0.5)", "distance_to_the_next_valence_band_of_its_spin_eV": 1.91, "distance_to_the_valence_top_of_the_other_spin_eV": 1.95}, "structure": {"cell": {"a": 7.018, "b": 4.249, "c": 7.369, "beta": 110.53}, "sites": [["Na", "1a", 0, 0, 0], ["Na", "1f", 0, 0.5, 0.5], ["Ce", "1e", 0.5, 0.5, 0], ["Ac", "1g", 0.5, 0, 0.5], ["S", "2m", 0.2611, 0, 0.7622], ["S", "2n", 0.2565, 0.5, 0.2422]], "relaxed_in": "r²SCAN+rVV10", "starting_structure": "a calculated one from the Alexandria database"}, "ground_state": {"method": "r²SCAN+rVV10", "program": "dft", "energy_above_hull_meV_per_atom": 10, "magnetic_order": "ferromagnetic", "kind_of_order_is_decided_in_this_method": false}, "notes_on_the_results": {"notes": ["Holes, whose edge lies at the zone-boundary point k = (0, 0.5, 0.5): 22.6 mₑ along b, 440 at 3° from a and 2100 at 3° from the normal to the ab plane, with a harmonic mean of 64. Their density-of-states mass, that of one band with both spins which would hold as many carriers as all their valleys do, is 16.0 mₑ. At the edge's own wavevector, the next band of its spin lies 2.05 eV lower. Among the states within 0.1 eV of the edge, that vertical distance falls to about 1.91 eV. The other spin's edge lies about 1.95 eV lower.", "HSE06 puts the conduction bottom at zone-boundary point k = (0.5, 0.5, −0.5), so the electrons' masses may differ from these.", "HSE06 puts the valence top at zone-boundary point k = (0.5, 0.5, −0.5), so the holes' masses may differ from these.", "The gap of these bands, 0.92 eV, is well under HSE06's, 3.06, so their edges may be other states than the real ones, or have other shapes.", "The conduction band may be cerium's 4f, which r²SCAN misplaces.", "The remaining notes are on the crystal's structure and ground state.", "The magnetic order is undecided, since the lowest states are too close to rank with confidence.", "The gap depends on the order: in r²SCAN+rVV10 and on the same k-points, another state, with opposed spins and no net moment, has a gap that is 0.11 eV wider.", "Beside the open 4f shell of trivalent Ce, the gap in r²SCAN+rVV10 usually opens at the 4f levels, and one of this size was typically a third of HSE06's in our tests."], "on_the_method": {"known_error": "We have no test on magnets or on bands as narrow as its electrons' and holes', whose masses depend strongly on the functional, and whose real carriers often hop as small polarons."}}, "run_times": {"this_property": ["r²SCAN+rVV10 single point with band energies, 5 runs (8 atoms, 240 k-points, spin-polarised): from 26 s (bands at 78 k-points) to 94 s (bands at 258 k-points) on 16 vCPUs, summing to 6.0 min.", "BoltzTraP2, band interpolation and Boltzmann transport (8 atoms, 8 bands, 595 irreducible k-points): 9 s on 4 vCPUs (AMD EPYC).", "Together these used 96 vCPU-minutes."]}}